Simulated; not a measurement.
{"formula": "RbAuThTe3", "space_group": "Cmcm", "property": "effective masses", "method": {"name": "r²SCAN+rVV10 without spin–orbit coupling or phonons, as the bare bands' conductivity masses, averaged over each edge's carriers at 300 K", "program": "The DFT code and BoltzTraP2 26.3.1", "known_error": "We have no test on the bands of thorium, whose masses depend strongly on the functional."}, "notes": ["A carrier's mass is the harmonic mean over directions.", "The distance to the next band is the least at one k-point, among the states within 0.1 eV of the edge.", "In reality an actinide's 5f bands are much changed by spin–orbit coupling and by correlation, which are left out, so the figures for any edge that is made of them are only a rough guide.", "Coordinates of k are in the reciprocal axes of the conventional cell.", "The remaining notes are on the crystal's structure and ground state.", "The gap in r²SCAN+rVV10 is typically 20 to 30% too narrow, by our tests."], "values": {"electron_mass_mₑ": 1.1, "electron_masses_by_direction_mₑ": {"along a": 0.54, "along c": 2.2, "along b": 2.2}, "electron_density_of_states_mass_mₑ": 1.5, "effective_density_of_conduction_states_at_300_K_per_cm3": 4.5e+19, "conduction_bottom_at": "zone-boundary point k = (0, 1, 0)", "distance_to_the_next_conduction_band_eV": 0.0, "hole_mass_mₑ": 0.55, "hole_masses_by_direction_mₑ": {"along a": 0.23, "along c": 1.0, "along b": 6.3}, "hole_density_of_states_mass_mₑ": 0.96, "effective_density_of_valence_states_at_300_K_per_cm3": 2.3e+19, "valence_top_at": "Γ", "distance_to_the_next_valence_band_eV": 0.31}, "structure": {"cell": {"a": 4.467, "b": 15.977, "c": 11.553}, "sites": [["Rb", "4c", 0, 0.2473, 0.25], ["Au", "4c", 0, 0.5341, 0.25], ["Th", "4a", 0, 0, 0], ["Te", "4c", 0, 0.9263, 0.25], ["Te", "8f", 0, 0.3667, 0.5536]], "relaxed_in": "r²SCAN+rVV10", "starting_structure": "a calculated one from the Open Quantum Materials Database"}, "ground_state": {"method": "r²SCAN+rVV10", "program": "dft", "energy_above_hull_meV_per_atom": 0, "magnetic_order": "none"}, "run_times": {"this_property": ["r²SCAN+rVV10 single point with band energies, 6 runs (12 atoms, 24 k-points): from 6 s (bands at 34 k-points) to 19 s (bands at 320 k-points) on 16 vCPUs (AMD EPYC), summing to 79 s.", "BoltzTraP2, band interpolation and Boltzmann transport (12 atoms, 6 bands, 584 irreducible k-points): 15 s on 4 vCPUs (AMD EPYC).", "Together these used 22 vCPU-minutes."]}}